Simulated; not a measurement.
{"step": "CHCHCHCCCO* → CHCHCHCC* + CO*", "face": "Ru(10-11)", "about": "Part of a network of reactions for the thermal atomic layer deposition of Ru on itself. The slab was cut from the crystal at rev-vdW-DF2's lattice (a = 2.711, c = 4.276 Å), and is 6.5 Å thick, with its lowest 50% of atoms held. In rev-vdW-DF2 its surface energy is 10% above that of the lowest face that was tried, (0001). In rev-vdW-DF2's tests of this slab with Cl, CO and an adatom, a finer k-mesh than the energies' moved an energy of adsorption by up to 0.02 eV (1.0%), a wider cell (where the site was the same) by 0.008 eV (0.4%), and more held layers by 0.09 eV (4.8%), where the percentages are of those energies' mean size.", "method": "Plane-wave PAW DFT in our DFT code. rev-vdW-DF2 made the structures and vibrations, from starts that learned potentials proposed, and r²SCAN+rVV10, optB88-vdW and RPBE are single points on those structures. optB88-vdW is close kin to rev-vdW-DF2, so their agreement shows little, and RPBE has no dispersion, so it binds large fragments too weakly. A star marks what is adsorbed. Each fragment is alone in its cell on a clean face, where a film that grows is crowded and rough. Energies are electronic, with no zero-point energy unless they say so. The slab is Ru56, with its lowest 28 atoms held, in a cell of 0.93 nm² by 22.5 Å, with a dipole correction. Its k-mesh is 2×2 shifted for structures and 3×3 for energies, which are extrapolated from a Gaussian smearing of 0.2 eV. Each energy had a search for lower electronic states. rev-vdW-DF2's also tested for a magnet, and the other methods have spin only where it found one. Wavenumbers are with the slab held still, so by the reduced mass the stretch of a bond to one of its atoms is too low, by up to about half where that atom is much the lighter. Reactants and products are each at their lowest found, and apart, from runs that aren't among those timed here. Atoms count as bonded within 1.22 times the sum of their covalent radii plus 0.1 Å, and hollows of different stacking aren't told apart.", "search": "The learned potential PET-MAD began 18 scans and 40 guesses with the bonds half made, and refined the lowest, which it also tried at 24 other places. Another learned potential climbed from 32 copies of the lowest tops. DFT tried 4 of the lowest paths, and a lower one may exist. Moves between sites and conformers are taken to be faster than the step. One calculator jumped between all these structures, which is the likely cause of any warning on its trajectory's energy.", "known_errors": ["Against 15 barriers of small molecules on Ru, Rh, Ir and NiAl, derived from measurements (three are those of functionals that match molecular beams, one of them RPBE), the mean absolute error was 0.41 eV (46% of the mean size) in rev-vdW-DF2, 0.50 (55%) in r²SCAN+rVV10, 0.35 (39%) in optB88-vdW and 0.16 (18%) in RPBE. On average rev-vdW-DF2 put the 7 from the gas 0.56 eV (77%) too low, the 5 splittings on the surface 0.29 eV (31%) too low and the 3 recombinations 0.28 eV (22%) too high. In rev-vdW-DF2, 29 differences between them of over 0.2 eV (0.87 on average) were 58% off, and 86% had the right sign. So rev-vdW-DF2 missed our pass mark (0.2 eV and 25%, with differences under 50% off and 85% right in sign). RPBE met it. Trends between faces are barely tested. No measured case had a halogen, a precursor or a large ligand, or was on Mo or a silicide.", "A random 162 steps were searched again on PET-MAD alone, about three times as hard and from another seed. In rev-vdW-DF2 its top was over 0.1 eV lower (about 14% of a typical barrier) in 24, and that much higher in 11. Only 10 of the lower ones were converged saddles that lead to the products, and those were at most 0.5 eV lower.", "As a test of the program alone, VASP made r²SCAN+rVV10 single points on the same structures for 1099 steps of smaller fragments without spin. Its barriers differed from our DFT code's by a mean 0.004 eV (0.6% of their mean size), and by at most 0.03."], "outcome": "The top is a saddle that was converged on DFT's forces, with a negative curvature along its mode. DFT relaxations from its two sides gave the structures before and after it. Those could stop at 0.05 eV/Å, so either may be a shelf and no true minimum.", "top_above_the_reactants_eV": {"rev-vdW-DF2": 0.37, "r²SCAN+rVV10": 0.39, "optB88-vdW": 0.24, "RPBE": 0.18, "range": "0.21 eV, 71% of their mean size (0.15 eV without RPBE)"}, "reaction_energy_eV": {"rev-vdW-DF2": -0.93, "r²SCAN+rVV10": -1.01, "optB88-vdW": -1.0, "RPBE": -1.04, "range": "0.11 eV, 11% of their mean size (0.08 eV without RPBE)", "signs": "agree"}, "rates": {"about": "By transition-state theory, at kT/h over the highest in free energy of the top and the two sides, with no tunnelling, diffusion or count of equivalent paths. Where two fragments meet, a constant is per site, and is to be multiplied by both coverages. The adsorbate's atoms vibrate harmonically on a rigid slab, with imaginary modes and those under 50 cm⁻¹ raised to that, which understates the entropy of what is loosely bound.", "°C": [200, 300, 400], "forward": {"rev-vdW-DF2_zero_point_change_to_the_top_eV": 0.01, "rev-vdW-DF2_prefactor_over_the_top_at_300_°C_per_s": "9.1e+12", "log10_rate_constant_per_s": {"rev-vdW-DF2": [8.8, 9.6, 10.1], "r²SCAN+rVV10": [8.7, 9.4, 10.0], "optB88-vdW": [10.2, 10.8, 11.1], "RPBE": [10.9, 11.2, 11.5], "range": [2.2, 1.8, 1.5], "range_without_RPBE": [1.5, 1.4, 1.1]}}, "backward": {"rev-vdW-DF2_zero_point_change_to_the_top_eV": 0.01, "rev-vdW-DF2_prefactor_over_the_top_at_300_°C_per_s": "7.8e+12", "log10_rate_constant_per_s": {"rev-vdW-DF2": [-1.1, 1.3, 3.0], "r²SCAN+rVV10": [-2.1, 0.5, 2.4], "optB88-vdW": [-0.5, 1.8, 3.5], "RPBE": [-0.3, 2.0, 3.6], "range": [1.8, 1.5, 1.2], "range_without_RPBE": [1.6, 1.3, 1.1]}}}, "in_rev-vdW-DF2": {"apart": {"CHCHCHCCCO*": "C to 3 Ru (×2); C to 1 Ru (×2); C to 2 Ru (×2); O to 1 Ru", "CHCHCHCC*": "C to 4 Ru; C to 2 Ru (×2); C to 1 Ru (×2)", "CO*": "C to 4 Ru"}, "along_the_path": {"before": {"eV_against_the_top_on_the_structures_mesh": -0.2, "parting_C8–C9_Å": 1.43, "bonded": "C to 2 Ru (×3); C to 1 Ru (×3)"}, "top": {"eV_against_the_top_on_the_structures_mesh": 0.0, "parting_C8–C9_Å": 1.74, "bonded": "C to 2 Ru (×2); C to 1 Ru (×3); C to 3 Ru"}, "after": {"eV_against_the_top_on_the_structures_mesh": -1.24, "parting_C8–C9_Å": 3.03, "bonded": "C to 2 Ru (×2); C to 1 Ru (×2); C to 4 Ru; C to 3 Ru"}}, "at_the_top": {"bonds_to_the_slab_Å": {"C1–Ru(s)": [2.04, 2.16], "C3–Ru(s)": [2.35], "C5–Ru(s)": [2.26], "C7–Ru(s)": [2.02, 2.14], "C8–Ru(s)": [2.01, 2.18, 2.46], "C9–Ru(s)": [1.93]}, "own_bonds_Å": {"C1–C3": 1.42, "C3–C5": 1.46, "C5–C7": 1.42, "C7–C8": 1.42, "C8–C9": 1.74, "C9–O10": 1.18}, "bader_charge_e": -1.18, "bader_charges_e": {"C1": -0.31, "C3": -0.08, "C5": -0.07, "C7": -0.28, "C8": -0.36, "C9": 0.87, "O10": -1.08}, "work_function_eV": {"clean": 5.2, "with_it": 5.06}, "d_band_centre_of_the_bonded_atoms_when_clean_eV": -1.38, "largest_move_of_a_slab_atom_Å": 0.13, "wavenumbers_cm-1": "454i 64 104 185 232 295 322 334 375 408 424 479 505 515 609 699 729 826 892 913 1032 1133 1221 1274 1378 1406 1805 2942 3003 3019", "structure_Å": "C1 0.00 0.00 1.56; H2 -0.02 0.96 2.10; C3 1.00 -0.90 2.02; H4 1.74 -0.49 2.72; C5 1.02 -2.36 1.95; H6 1.77 -2.85 2.58; C7 -0.03 -3.16 1.42; C8 -0.11 -4.55 1.18; C9 1.10 -5.65 1.77; O10 1.31 -5.88 2.91; Ru(s) 1.26 -0.14 -0.18; Ru(s) -1.43 -0.16 0.12; Ru(s) 1.27 -2.84 -0.25; Ru(s) -1.49 -2.83 0.08; Ru(s) 1.26 -5.60 -0.16; Ru(s) -1.40 -5.63 0.07"}}, "run_times": ["a search for a fragment's poses with the learned potential PET-MAD (66 atoms): 664 s on 16 vCPUs (AMD EPYC).", "a search for a step's saddles with the learned potential PET-MAD (66 atoms): 508 s on 16 vCPUs (AMD EPYC).", "rev-vdW-DF2 search for a saddle and its ends in our DFT code, with the learned potential PET-MAD choosing the steps, 2 runs (66 atoms): 601 to 681 s each on 16 vCPUs (AMD EPYC, Intel Xeon).", "rev-vdW-DF2 relaxation of a slab in our DFT code (56 atoms): 27 s on 16 vCPUs (AMD EPYC).", "rev-vdW-DF2 single point on a slab in our DFT code, with a search for lower electronic states, 3 runs (56 to 66 atoms): 19 to 273 s each on 16 vCPUs (AMD EPYC, Intel Xeon).", "r²SCAN+rVV10 single point on a slab in our DFT code, with a search for lower electronic states, 2 runs (56 to 66 atoms): 134 to 140 s each on 16 vCPUs (AMD EPYC, Intel Xeon).", "optB88-vdW single point on a slab in our DFT code, with a search for lower electronic states, 2 runs (56 to 66 atoms): 45 s each on 16 vCPUs (AMD EPYC).", "RPBE single point on a slab in our DFT code, with a search for lower electronic states, 2 runs (56 to 66 atoms): 65 to 70 s each on 16 vCPUs (Intel Xeon).", "searches for saddles and their ends with a learned potential, and not DFT (66 atoms): 13 s on one shared H100.", "rev-vdW-DF2 force constants of an adsorbate by finite differences in our DFT code, 2 runs (66 atoms): 309 to 424 s each on 16 vCPUs (AMD EPYC, Intel Xeon)."]}